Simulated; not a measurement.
{"formula": "Cr4GeS8", "space_group": "F-43m", "property": "surface energy and band edges", "of": {"face": "(1 0 0)", "termination": "2 S, with 2 S at 0.09 Å and 2 Cr at 0.18 Å beneath it as cut"}, "method": {"name": "r²SCAN on a slab, with HSE06 for the band edges that are marked so", "program": "dft", "known_error": "Magnets with a gap are untested, and on ten faces of other crystals ionisation energies were on average 0.8 eV too low in r²SCAN and 0.4 eV off in HSE06, and up to 1.7 and 1.1 too low."}, "notes": ["The slab was started in the crystal's magnetic order, and no other was tried at the face.", "The band edges are the crystal's own, and leave out the face's states in the gap.", "The moments are sizes, for each element's outermost atoms, however deep those lie. Each is within a sphere whose radius is about 0.4 of its atom's shortest bond, so a change in that bond at the face changes the value by that alone.", "The cut breaks 8.2 Cr–S (2.50 Å) bonds per nm², for the two new faces together.", "The slab's atoms weren't shaken in DFT, so any distortion that orders the orbitals at the face may have been missed. In our tests with a U on six faces whose ions have a choice of orbitals, shaking lowered two surface energies, by 12 and 23%.", "The slab is bare and stoichiometric. A learned potential (PET-OMat) chose its cut and starting positions, from which r²SCAN relaxed it, with its middle held. A reconstruction may have been missed.", "The remaining notes are on the crystal's structure and ground state.", "r²SCAN can choose the wrong magnetic order, or give one to a crystal that really has none."], "caution": "The crystal's structure or ground state is in some doubt; see the notes after the results.", "structure": {"cell": {"a": 9.866}, "sites": [["Cr", "16e", 0.385, 0.385, 0.385], ["Ge", "4a", 0, 0, 0], ["S", "16e", 0.1333, 0.1333, 0.1333], ["S", "16e", 0.6201, 0.6201, 0.6201]], "relaxed_in": "r²SCAN", "starting_structure": "a calculated one, made by putting other elements into a structure from the Materials Project or the Crystallography Open Database and relaxing it with the learned potential PET-OMat", "slab": {"atoms": 78, "thickness_A": 29.4, "surface_cell": {"a": 7.01, "b": 7.01, "gamma": 90.0}}}, "values": {"surface_energy_J_per_m2": 0.36, "ionisation_energy_eV": 5.76, "electron_affinity_eV": 5.39, "ionisation_energy_hse06_eV": 6.28, "electron_affinity_hse06_eV": 5.44, "gap_at_face_eV": 0.25, "filled_surface_states_above_valence_top_eV": 0.12, "tensile_surface_stress_averaged_over_directions_N_per_m": 0.9, "outer_atoms_move_out_from_slab_middle_A": {"S": 0.0}, "moment_within_spheres_of_topmost_atoms_μB": {"Cr": 2.53}, "their_moment_within_spheres_in_the_crystal_μB": {"Cr": 2.57}}, "ground_state": {"method": "r²SCAN", "program": "dft", "energy_above_hull_meV_per_atom": 19, "magnetic_order": "antiferromagnetic"}, "notes_on_the_results": {"notes": ["The remaining notes are on the crystal's structure and ground state.", "In its magnetic order, a distortion strains the crystal by up to 0.8% and shifts atoms by up to 0.04 Å, which is averaged out in the structure that is given.", "Without a U, the gap in r²SCAN of a compound with moments on an open d shell can be several times too narrow."]}, "run_times": {"this_property": ["The learned potential PET-OMat, first guess at the structure, which DFT may not use (26 atoms): 7 s on 4 vCPUs (Intel Xeon).", "The learned potential PET-OMat, screening and relaxations of candidate slabs, 4 runs: from 65 s (at most 96 atoms, 1 face) to 4.4 min (at most 200 atoms, 2 faces) on 16 vCPUs, summing to 9.5 min.", "r²SCAN relaxation in a fixed cell, 6 runs (spin-polarised, cell with vacuum): from 75 s (52 atoms, 16 k-points, 5 steps) to 5.6 min (78 atoms, 12 k-points, 4 steps) on 16 vCPUs (Intel Xeon), summing to 19 min.", "r²SCAN single point, 15 runs (spin-polarised): from 19 s (26 atoms, 4×4×4 k-mesh) to 4.5 min (78 atoms, 40 k-points, cell with vacuum) on 16 vCPUs (Intel Xeon), summing to 21 min.", "r²SCAN single point with band energies, 4 runs (spin-polarised): from 15 s (26 atoms, 48 k-points, bands at 1 k-point) to 7.4 min (78 atoms, 12 k-points, bands at 14 k-points, cell with vacuum) on 16 vCPUs (Intel Xeon), summing to 12 min.", "r²SCAN single point with band energies (26 atoms, 3×3×3 k-mesh, bands at 1 k-point, spin-polarised): 35 s on 4 vCPUs (Intel Xeon).", "HSE06 single point with band energies (26 atoms, 3×3×3 k-mesh, bands at 4 k-points, spin-polarised): 89 s on 16 vCPUs (Intel Xeon).", "HSE06 single point with band energies (26 atoms, 3×3×3 k-mesh, bands at 4 k-points, spin-polarised): 61 s on 32 vCPUs (Intel Xeon).", "PBEsol+U single point, 6 runs (26 atoms, 8 k-points, spin-polarised): 15 to 22 s each on 4 vCPUs (AMD EPYC), summing to 1.9 min.", "PBEsol+U search for the lowest filling of the orbitals (26 atoms, 8 k-points, spin-polarised, light settings): 35 s on 4 vCPUs (AMD EPYC).", "HSE06 single point, 3 runs (52 atoms, spin-polarised, cell with vacuum): from 4.0 min (9 k-points) to 13 min (6 k-points) on 16 vCPUs (Intel Xeon), summing to 25 min.", "Together these used 24 vCPU-hours.", "These runs were for 3 cuts of its faces together."]}}